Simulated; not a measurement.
{"formula": "Ba3Pt3Zn8", "space_group": "Immm", "property": "electric field gradients and quadrupole couplings", "method": {"name": "r²SCAN", "program": "dft", "known_error": "These runs use's own PAW data, which differ from the ground state's."}, "notes": ["The gradients are for atoms at rest. Vzz is the tensor's principal value of largest size. A coupling is the size of eQVzz/h, for the isotope's tabulated quadrupole moment Q (Stone, IAEA, INDC(NDS)-0833, 2021). A site's number counts its element's sites in the structure's order.", "Spin–orbit coupling is left out, which can move the gradients at and beside Pt. In our tests it moved some heavy elements' by next to nothing, and Bi's in Bi₂Se₃ by over half."], "caution": "Some of these results are doubtful; see the notes after them.", "structure": {"cell": {"a": 4.377, "b": 11.485, "c": 12.619}, "sites": [["Ba", "2a", 0, 0, 0], ["Ba", "4i", 0, 0, 0.331], ["Pt", "2d", 0.5, 0, 0.5], ["Pt", "4h", 0, 0.2773, 0.5], ["Zn", "8l", 0, 0.2879, 0.0999], ["Zn", "8l", 0, 0.2967, 0.3018]], "relaxed_in": "r²SCAN", "starting_structure": "a calculated one from the Alexandria database"}, "values": {"sites": {"Ba1": {"Vzz_1e21_V_per_m2": 20.5, "asymmetry": 0.74, "isotope": "137Ba", "quadrupole_coupling_size_MHz": 117, "highest_NQR_line_MHz": 63.5}, "Ba2": {"Vzz_1e21_V_per_m2": 9.5, "asymmetry": 0.34, "isotope": "137Ba", "quadrupole_coupling_size_MHz": 54.2, "highest_NQR_line_MHz": 27.6}, "Pt1": {"Vzz_1e21_V_per_m2": -35.9, "asymmetry": 0.11, "Vzz_axis": "along b"}, "Pt2": {"Vzz_1e21_V_per_m2": 22.6, "asymmetry": 0.67, "Vzz_axis": "along b"}, "Zn1": {"Vzz_1e21_V_per_m2": 4.0, "asymmetry": 0.13, "isotope": "67Zn", "quadrupole_coupling_size_MHz": 11.8, "highest_NQR_line_MHz": 3.52}, "Zn2": {"Vzz_1e21_V_per_m2": -9.25, "asymmetry": 0.69, "isotope": "67Zn", "quadrupole_coupling_size_MHz": 27.3, "highest_NQR_line_MHz": 7.6}}}, "ground_state": {"method": "r²SCAN", "program": "dft", "energy_above_hull_meV_per_atom": 67, "magnetic_order": "none"}, "notes_on_the_results": {"notes": ["By Löwdin's projections in the DFT code, Pt1's d orbitals hold 9.25 electrons, and dxy + dx²−y² − (dxz + dyz)/2 − dz² is 0.00, with z along the axis of Vzz; Pt2's d orbitals hold 9.34 electrons, and dxy + dx²−y² − (dxz + dyz)/2 − dz² is −0.06, with z along the axis of Vzz. These counts move charge from anions to cations, so they compare only between sites with like neighbours, and to about 0.03 electron. A positive imbalance makes Vzz more positive, but uneven p orbitals, which aren't counted, often outweigh it.", "The gradient at Pt1 and Pt2 is what is left of large parts that cancel.", "At Ba1, Ba2, Zn1 and Zn2, a coarser mesh of k-points may change the gradient by up to a quarter, or by 0.04 × 10²¹ V/m² where it is small.", "We haven't compared a gradient at Pt1 and Pt2 with measurement, so the known error doesn't cover it."]}, "run_times": {"this_property": ["r²SCAN single point with electric field gradients (14 atoms, 640 k-points): 66 s on 4 vCPUs (Intel Xeon).", "r²SCAN single point with electric field gradients on a coarser k-mesh as a check (14 atoms, 288 k-points): 71 s on 4 vCPUs (Intel Xeon).", "r²SCAN single point (14 atoms, 288 k-points): 30 s on 16 vCPUs (Intel Xeon).", "Together these used 17 vCPU-minutes."]}}